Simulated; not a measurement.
{"formula": "CaMo2O(PO4)2", "space_group": "Pnma", "property": "band gap and magnetic moments under pressure", "method": {"name": "r²SCAN+U (U = 2.7 eV on Mo), from cells of slightly less and more volume with the shape and atoms relaxed, at 0 K", "program": "dft", "known_error": "In our tests of r²SCAN on nine mostly stiff crystals without moments, the gap's dE/d ln V was on average 1.0 eV from the measured one and its dE/dP 7 meV per GPa, though a soft crystal's error per GPa can be many times that, and those tests say nothing of a magnet's slopes."}, "notes": ["The remaining notes are on the crystal's structure and ground state.", "The gap in r²SCAN+U may be too narrow, but a U on Mo or W can also open a gap in a crystal that is really a metal.", "r²SCAN+U can choose the wrong magnetic order, or give one to a crystal that really has none."], "caution": "Some of these results are doubtful; see the notes after them.", "values": {"gap_slope_with_pressure_meV_per_GPa": 9.6, "gap_slope_with_log_volume_eV": -0.84, "least_direct_gap_slope_with_log_volume_eV": -0.84, "log_moment_slope_with_log_volume": 0.05, "hydrostatic_bulk_modulus_GPa": 87.3}, "structure": {"cell": {"a": 14.896, "b": 6.663, "c": 7.229}, "sites": [["Ca", "4c", 0.2186, 0.25, 0.0979], ["Mo", "4a", 0, 0, 0], ["Mo", "4c", 0.1229, 0.25, 0.6357], ["P", "4c", 0.3089, 0.25, 0.5977], ["P", "4c", 0.4262, 0.25, 0.1249], ["O", "4c", 0.0634, 0.25, 0.8862], ["O", "4c", 0.2396, 0.25, 0.4371], ["O", "4c", 0.2496, 0.25, 0.7738], ["O", "4c", 0.4799, 0.25, 0.312], ["O", "4c", 0.4914, 0.25, 0.9668], ["O", "8d", 0.1339, 0.5582, 0.0961], ["O", "8d", 0.1375, 0.5685, 0.6238]], "relaxed_in": "r²SCAN+U (U = 2.7 eV on Mo)", "starting_structure": "a calculated one from the Alexandria database"}, "ground_state": {"method": "r²SCAN+U", "program": "dft", "energy_above_hull_meV_per_atom": 0, "band_gap_eV": 3.15, "magnetic_order": "antiferromagnetic"}, "notes_on_the_results": {"notes": ["With 2% less and more volume (steps of 0.02 in ln V), and the shape and atoms relaxed, in the same magnetic order, the pressure changes by +1.84 and −1.66 GPa, which is a bulk modulus of 87.3 GPa. Each 1% of volume changes a by 0.16%, b by 0.17% and c by 0.67%.", "The r²SCAN+U gap changes by +16 meV when squeezed and by −17 meV when stretched, so dE/d ln V is −0.84 eV and dE/dP is 9.6 meV per GPa.", "The gap stays direct, so the least direct gap has nearly the same slope.", "The integral of the spin density's size, which is 0.43 μB per atom, changes by −0.09% when squeezed and by +0.09% when stretched, so d ln m/d ln V is 0.05.", "A slope of under 1 eV in the volume is within the method's error, so even its sign is unsure.", "The remaining notes are on the crystal's structure and ground state.", "In rougher runs, whose k-points may differ, another magnetic order lies only 2.3 meV per Mo above the one that is given, and has a gap in r²SCAN+U that is about 0.4 eV wider.", "A U works against bonds between atoms of Mo or W, and favours moments in their place. In this crystal, atoms of Mo or W have moments, and their polyhedra share edges or faces. Not all such neighbours really bond. But if these do, their moments, their couplings and the gap may be false, and a form with shorter bonds may be more stable. An oxide may also seem much more stable than it is: of 36 with such moments, the U lowered the energy above the hull in 28, and by over 100 meV per atom in 11."]}, "run_times": {"this_property": ["r²SCAN+U relaxation in a fixed cell, 8 runs (56 atoms, 60 k-points, spin-polarised): from 2.0 min (4 steps) to 4.6 min (5 steps) on 16 vCPUs (Intel Xeon), summing to 26 min.", "r²SCAN+U single point with band energies, 3 runs (56 atoms, 60 k-points, bands at 24 k-points, spin-polarised): 89 s to 1.9 min each on 16 vCPUs (Intel Xeon), summing to 5.2 min.", "Together these used 8.4 vCPU-hours."]}}